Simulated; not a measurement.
{"formula": "LiTbSe2", "space_group": "R-3m", "property": "surface energy and band edges", "of": {"face": "(0 0 0 1)", "termination": "half a plane of Li, with Se at 1.61 Å beneath it as cut"}, "method": {"name": "r²SCAN on a slab, with HSE06 for the band edges that are marked so", "program": "our DFT code", "known_error": "In our tests on ten faces, ionisation energies were on average 0.4 eV off in HSE06 and 0.8 in r²SCAN, and up to 1.1 and 1.7 too low (MgO), and seven faces' affinities 0.3 and 0.4 eV off on average, and up to 0.9 and 1.2; the surface energy is untested."}, "notes": ["The cut leaves half of one plane on each side, and a face that ends in a whole plane can have very different values.", "The cut breaks 20.9 Li–Se (2.85 Å) bonds per nm², for the two new faces together.", "The band edges leave out the 4f levels of Tb, which may really lie in the gap and set the ionisation energy or the affinity.", "The slab is bare and stoichiometric. A learned potential (PET-OMat) chose its cut and starting positions, from which r²SCAN relaxed it, with its middle held. A reconstruction may have been missed.", "The remaining notes are on the crystal's structure and ground state.", "Tb is calculated as trivalent, with its 4f electrons held in the core, so their moment and levels are left out. Its PAW file is pslibrary's, regenerated with an added f projector that was set by agreement with VASP.", "The gap in r²SCAN is typically 20 to 30% too narrow, by our tests."], "caution": "The crystal's structure or ground state is in some doubt; see the notes after the results.", "structure": {"cell": {"a": 4.074, "c": 19.484}, "sites": [["Li", "3a", 0, 0, 0], ["Tb", "3b", 0, 0, 0.5], ["Se", "6c", 0, 0, 0.2507]], "relaxed_in": "r²SCAN", "starting_structure": "a calculated one from the Materials Project", "slab": {"atoms": 24, "thickness_A": 19.5, "surface_cell": {"a": 4.07, "b": 7.06, "gamma": 90.0}}}, "values": {"surface_energy_J_per_m2": 0.31, "ionisation_energy_eV": 4.64, "electron_affinity_eV": 2.73, "ionisation_energy_hse06_eV": 4.92, "electron_affinity_hse06_eV": 2.62, "gap_at_face_eV": 1.91, "tensile_surface_stress_averaged_over_directions_N_per_m": -0.4, "outer_atoms_move_out_from_slab_middle_A": {"Li": -0.69}}, "ground_state": {"method": "r²SCAN", "program": "our DFT code", "energy_above_hull_meV_per_atom": 0, "magnetic_order_without_4f_moments": "none"}, "notes_on_the_results": {"notes": ["The remaining notes are on the crystal's structure and ground state.", "Learned potentials relaxed some other structures of this formula and put them higher, and DFT didn't calculate them, so one may still be lower."]}, "run_times": {"this_property": ["The learned potential PET-OMat, first guess at the structure, which DFT may not use (4 atoms): 6 s on 4 vCPUs (AMD EPYC).", "The learned potential PET-OMat, screening and relaxations of candidate slabs, 3 runs (at most 128 atoms): from 19 s (1 face) to 3.2 min (13 faces) on 16 vCPUs (AMD EPYC), summing to 4.1 min.", "Our DFT code, r²SCAN relaxation in a fixed cell, 2 runs (cell with vacuum): 22 s (16 atoms, 12 k-points, 5 steps) and 29 s (20 atoms, 8 k-points, 4 steps) on 4 vCPUs.", "Our DFT code, r²SCAN relaxation in a fixed cell (56 atoms, 4 k-points, cell with vacuum, 5 steps): 48 s on 16 vCPUs (Intel Xeon).", "Our DFT code, r²SCAN single point, 6 runs: from 6 s (4 atoms, 135 k-points) to 97 s (56 atoms, 6 k-points, cell with vacuum) on 4 vCPUs, summing to 2.6 min.", "Our DFT code, r²SCAN relaxation in a fixed cell, 3 runs (cell with vacuum): from 15 s (24 atoms, 12 k-points, 4 steps) to 56 s (80 atoms, 4 k-points, 4 steps) on 16 vCPUs (Intel Xeon), summing to 92 s.", "Our DFT code, r²SCAN single point, 4 runs (cell with vacuum): from 19 s (16 atoms, 6 k-points) to 67 s (28 atoms, 15 k-points) on 4 vCPUs (Intel Xeon), summing to 2.5 min.", "Our DFT code, r²SCAN single point, 2 runs (cell with vacuum): 38 s (56 atoms, 4 k-points) and 89 s (80 atoms, 6 k-points) on 16 vCPUs (Intel Xeon).", "Our DFT code, r²SCAN single point with band energies, 3 runs (cell with vacuum): from 30 s (24 atoms, 15 k-points, bands at 26 k-points) to 3.4 min (80 atoms, 6 k-points, bands at 17 k-points) on 16 vCPUs (Intel Xeon), summing to 5.1 min.", "Our DFT code, r²SCAN single point with band energies (4 atoms, 108 k-points, bands at 1 k-point): 7 s on 4 vCPUs (Intel Xeon).", "Our DFT code, HSE06 single point with band energies (4 atoms, 108 k-points, bands at 1 k-point): 11 s on 16 vCPUs (AMD EPYC).", "Our DFT code, HSE06 single point, 2 runs (6 k-points, cell with vacuum): 96 s (16 atoms) and 3.5 min (20 atoms) on 16 vCPUs (Intel Xeon).", "Our DFT code, HSE06 single point (56 atoms, 4 k-points, cell with vacuum): 4.1 h on 32 vCPUs (Intel Xeon).", "Together these used 136 vCPU-hours.", "These runs were for 3 cuts of its faces together."]}}